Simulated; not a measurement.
{"formula": "ZnGeN2", "space_group": "Pna2_1", "property": "core-level shift in X-ray photoemission", "of": {"line": "N 1s", "reference": "TiN, in space group 225"}, "method": {"name": "r²SCAN without spin–orbit coupling, with a core electron taken out of one atom in a supercell of 64 atoms, and the valence electrons relaxed (ΔSCF). Our own script subtracts the reference crystal's result", "program": "VASP 6.6.1, with our DFT code and pydefect 0.10.1 for a charged supercell's images", "known_error": "In our tests on 31 lines of mostly covalent crystals with a gap and no oxygen or halogen, it missed the measured shifts by 0.3 eV on average, usually too high, and by about 0.9 in diamond, AlN and ZnS, while in ionic oxides most shifts were about 1 eV too high."}, "notes": ["The hole leaves the supercell charged. The screening part includes a correction of +0.42 eV for its periodic images, with the electrons' permittivity of 5.5 to 5.6 that our DFT code gives in r²SCAN.", "Counted from the valence band's top, as the known error's measurements of such crystals are too, a shift tells as much of that top as of the atom's charge. Counted from the Fermi level, as most spectra are, the line would lie higher by up to that top's real distance from the conduction band. The top is r²SCAN's, whose error differs between kinds of state, so a small shift between two crystals with unlike tops may be the functional's.", "The sites of N are numbered as the structure lists them, and a value without a site is the mean over its atoms.", "A positive shift is a higher binding energy than the reference's. The initial-state part is from the level's depth in the ground state, and the screening part is positive where the hole is screened less well than in the reference. Satellites, vibrations and surfaces are left out.", "The level's depth is from the crystal's own cell, and the screening part from two runs of the supercell with the same settings, with the hole and without. There the hole's atom is a species of its own, and the others may have softer PAW files.", "The reference was calculated at its measured structure.", "The remaining notes are on the crystal's structure and ground state.", "The gap in r²SCAN is typically 20 to 30% too narrow, by our tests."], "structure": {"cell": {"a": 5.447, "b": 6.425, "c": 5.187}, "sites": [["Zn", "4a", 0.0837, 0.1245, 0], ["Ge", "4a", 0.0766, 0.6254, 0.0009], ["N", "4a", 0.0661, 0.61, 0.3596], ["N", "4a", 0.0979, 0.1403, 0.393]], "relaxed_in": "r²SCAN", "starting_structure": "a measured one from the Crystallography Open Database"}, "values": {"binding_energy_from_the_valence_band_top_eV": 395.9, "binding_energy_shift_eV": -1.27, "initial_state_part_eV": -2.16, "screening_part_eV": 0.89, "binding_energy_from_the_valence_band_top_by_site_eV": {"N1": 395.88, "N2": 395.91}, "binding_energy_shift_by_site_eV": {"N1": -1.29, "N2": -1.26}, "initial_state_part_by_site_eV": {"N1": -2.19, "N2": -2.13}, "screening_part_by_site_eV": {"N1": 0.91, "N2": 0.87}, "counted_from": "the valence band's top", "reference_counted_from": "the Fermi level"}, "ground_state": {"method": "r²SCAN", "program": "our DFT code", "energy_above_hull_meV_per_atom": 0, "magnetic_order": "none"}, "run_times": {"this_property": ["Our DFT code, r²SCAN DFPT permittivity and Born charges with their ground state (16 atoms, 96 k-points, 800-point k-mesh for the field's response in a reduced basis): 3.5 min on 16 vCPUs (Intel Xeon).", "pydefect, image-charge correction: 1 s on 4 vCPUs (Intel Xeon).", "Its runs, timed or not, include those on its reference."]}}